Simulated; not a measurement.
{"formula": "Zn3Al2", "space_group": "P2_1/m", "property": "relaxed structure and formation energy", "method": {"name": "r²SCAN", "program": "dft", "known_error": "On alloys and other crystals with few anions or none in our tests, it missed measured formation enthalpies by 0.05 eV per atom and volumes by 1.5% on average. Its competing phases and elements may have used any of our builds. Put on one zero, their energies agreed within 0.13 meV per atom in nine of ten, but about one magnetic run in fifty ended in another state."}, "notes": ["A learned potential took the relaxation's first steps, and DFT finished it. No distortion of lower symmetry was looked for, except any that an order of spins or orbitals brings, so the crystal may be unstable against one.", "The hull is built from a list of measured and predicted phases of these elements, in the same method. Most of those were relaxed by a learned potential and then loosely by DFT, which in a few left the potential's cell as it was.", "The states at the Fermi level are averaged over about 0.1 eV.", "A label such as Zn1 counts that element's sites, in the structure's order.", "The formation energy is relative to hcp Zn and fcc Al."], "caution": "Some of these results are doubtful; see the notes after them.", "values": {"formation_energy_eV_per_atom": 0.034, "energy_above_hull_meV_per_atom": 34, "cohesive_energy_eV_per_atom": 2.29, "band_gap_eV": 0.0, "states_at_fermi_level_per_eV_per_atom": 0.27, "unenhanced_sommerfeld_coefficient_mJ_per_K2_per_mol_of_atoms": 0.64, "density_g_per_cm3": 5.5, "volume_Å3_per_atom": 15.11, "magnetic_order": "none", "dimensions_of_bonding": 3, "is_polar": false, "nearest_neighbours_Å": {"Zn–Zn": 2.73, "Zn–Al": 2.74}, "neighbours": {"Zn1": "6 Zn at 2.73 to 2.78 Å and 6 Al (3 at 2.78, 2 at 2.80 and 1 at 2.82 Å) [cuboctahedron]", "Zn2": "6 Zn (1 at 2.75, 3 at 2.76 and 2 at 2.83 Å) and 6 Al at 2.75 to 2.81 Å [cuboctahedron]", "Zn3": "8 Zn at 2.73 to 2.78 Å and 4 Al (2 at 2.74 and 2 at 2.75 Å) [cuboctahedron]", "Al1": "9 Zn at 2.74 to 2.80 Å and 3 Al (2 at 2.81 and 1 at 2.83 Å) [cuboctahedron]", "Al2": "7 Zn at 2.75 to 2.82 Å and 5 Al (2 at 2.81, 2 at 2.82 and 1 at 2.83 Å) [cuboctahedron]"}, "lowest_mixture_of_other_formulas": [{"formula": "Zn", "share_of_atoms": 0.6}, {"formula": "Al", "share_of_atoms": 0.4}], "energy_above_that_mixture_meV_per_atom": 34}, "structure": {"cell": {"a": 6.213, "b": 3.924, "c": 6.198, "beta": 90.08}, "sites": [["Zn", "2e", 0.0463, 0.25, 0.1469], ["Zn", "2e", 0.4455, 0.25, 0.3444], ["Zn", "2e", 0.6519, 0.25, 0.9531], ["Al", "2e", 0.258, 0.25, 0.7514], ["Al", "2e", 0.8468, 0.25, 0.5549]], "relaxed_in": "r²SCAN", "before_relaxation": {"source": "a calculated one from the Alexandria database", "space_group": "P2_1/m", "cell": {"a": 6.3, "b": 3.962, "c": 6.318, "beta": 90.28}, "sites": [["Zn", "2e", 0.0449, 0.25, 0.1461], ["Zn", "2e", 0.445, 0.25, 0.3432], ["Zn", "2e", 0.6511, 0.25, 0.955], ["Al", "2e", 0.2596, 0.25, 0.7501], ["Al", "2e", 0.8491, 0.25, 0.5556]]}}, "notes_on_the_results": {"notes": ["Another structure of this formula, one from Alexandria in space group R-3m, lies 7 meV per atom below the crystal. That structure has a formation energy of 0.027 eV per atom and 15.1 Å³ per atom, and is listed with 5 atoms in its primitive cell. On its own mesh of k-points, that structure's gap is zero in r²SCAN.", "No lower state came from starting with parallel spins."]}, "run_times": {"relaxation_and_ground_state": ["The learned potential PET-MAD, first guess at the structure, which DFT may not use (10 atoms): 13 s on 4 vCPUs (AMD EPYC).", "r²SCAN single point, 4 runs (10 atoms): from 12 s (60 k-points, spin-polarised) to 32 s (192 k-points, spin-polarised, light settings) on 4 vCPUs (Intel Xeon), summing to 77 s.", "r²SCAN single point (10 atoms, 560 k-points): 7 s on 16 vCPUs (Intel Xeon).", "r²SCAN relaxation, 2 runs (10 atoms): 12 s (240 k-points, 8 steps) and 20 s (560 k-points, 7 steps) on 16 vCPUs (Intel Xeon).", "r²SCAN single point with band energies (10 atoms, 300 k-points, bands at 395 k-points): 13 s on 16 vCPUs (Intel Xeon).", "Together these used 20 vCPU-minutes."]}}